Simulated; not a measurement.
{"formula": "Ba0.75Sr1.25SiO4", "space_group": "Pnma", "property": "random alloy", "of": {"alloy": "(Ba1-xSrx)2SiO4", "x": 0.625}, "method": {"name": "r²SCAN on a special quasirandom cell of 112 atoms, at 0 K and without the entropy of mixing; the gap is HSE06's without spin–orbit coupling, self-consistent on one k-point, plus what a dense mesh adds in the end members, and with degenerate band edges averaged", "program": "The DFT code, and icet 4.0 for the arrangement", "known_error": "In our tests on 19 crystals other than halides to which it gave over 6 eV, HSE06 missed the measured gap, mostly an edge of absorption, by 0.65 eV on average, and was usually too narrow; in 15 alloys, mostly of tetrahedral semiconductors, its bowing was 0.2 eV off on average."}, "notes": ["Ba is spread evenly over 2 kinds of site, though real atoms may prefer one."], "values": {"band_gap_eV": 6.3, "band_gap_with_spin_orbit_eV": 6.3, "gap_type": "direct", "valence_top_at": "Γ", "conduction_bottom_at": "Γ", "bowing_at_this_x_eV": 0.05, "end_members_gaps_in_this_structure_eV": {"Ba2SiO4": 6.42, "Sr2SiO4": 6.24}, "mixing_energy_meV_per_atom": 10.2, "interaction_parameter_eV_per_shared_site": 0.153, "formation_energy_eV_per_atom": -3.27, "density_g_per_cm3": 4.88, "volume_Å3_per_atom": 14.8, "volume_above_vegards_law_percent": 1.0}, "structure": {"cell": {"a": 7.262, "b": 5.722, "c": 9.975}, "sites": [[{"Ba": 0.375, "Sr": 0.625}, "4c", 0.0026, 0.25, 0.1968], [{"Ba": 0.375, "Sr": 0.625}, "4c", 0.3395, 0.25, 0.9214], ["Si", "4c", 0.2769, 0.25, 0.5809], ["O", "4c", 0.1856, 0.25, 0.4307], ["O", "4c", 0.4982, 0.25, 0.5738], ["O", "8d", 0.2017, 0.0187, 0.6565]], "relaxed_in": "r²SCAN", "starting_structure": "one between the relaxed Ba2SiO4 and Sr2SiO4, both begun in the structure of Ba2SiO4, which is a calculated one from the Materials Project"}, "ground_state": {"method": "r²SCAN", "program": "dft", "energy_above_hull_meV_per_atom": 25}, "notes_on_the_results": {"notes": ["By a learned potential, Sr2SiO4 would distort in this structure and gain 7 meV per atom. Its energy and volume leave that out, while the alloy's cell was free to distort, so the mixing energy may be too low, and the departure from Vegard's law may be the distortion's.", "Among measured and predicted phases the hull is of BaSrSiO4 (P2_12_12_1) and Sr2SiO4 (P2_1/c), and lies 15 meV per atom below the end members in this structure, from which the mixing energy is taken.", "The structure is the supercell's average, in Ba2SiO4's symmetry, and the atoms lie up to 0.53 Å from its sites. A learned potential took the relaxation's first steps, and DFT finished it.", "The formation energy is relative to fcc Sr (ferromagnetic in r²SCAN, unlike the real metal; the moments lower that metal by about 8 meV per Sr atom), bcc Ba, diamond Si and O₂ molecules."]}, "run_times": {"this_property": ["r²SCAN single point (28 atoms, 24 k-points, spin-polarised): 20 s on 4 vCPUs (AMD EPYC).", "r²SCAN single point (28 atoms, 90 k-points): 7 s on 16 vCPUs (AMD EPYC).", "r²SCAN relaxation (28 atoms, 24 k-points, 5 steps): 9 s on 16 vCPUs (Intel Xeon).", "r²SCAN single point with band energies, 2 runs (28 atoms, 24 k-points): 6 s (bands at 14 k-points) and 9 s (bands at 57 k-points) on 16 vCPUs (AMD EPYC).", "The learned potential PET-MAD, first guess at the structure, which DFT may not use (28 atoms): 15 s on 4 vCPUs (AMD EPYC).", "r²SCAN single point, 4 runs (28 atoms): from 13 s (24 k-points, spin-polarised) to 26 s (32 k-points) on 4 vCPUs (AMD EPYC), summing to 76 s.", "r²SCAN single point (28 atoms, 96 k-points): 11 s on 16 vCPUs (AMD EPYC).", "r²SCAN relaxation, 3 runs: from 8 s (28 atoms, 24 k-points, 4 steps) to 72 s (112 atoms, 2×2×2 k-mesh, 6 steps) on 16 vCPUs (AMD EPYC), summing to 91 s.", "r²SCAN single point with band energies, 2 runs: 12 s (28 atoms, 24 k-points, bands at 54 k-points) and 18 s (112 atoms, 1 k-point, bands at 4 k-points) on 16 vCPUs (AMD EPYC).", "r²SCAN single point with band energies, 3 runs (28 atoms): from 8 s (24 k-points, bands at 4 k-points) to 13 s (4 k-points, bands at 3 k-points) on 4 vCPUs (AMD EPYC), summing to 32 s.", "The learned potential PET-MAD, relaxations of the shaken end members, with the choice of their supercell (112 atoms): 3.0 min on 4 vCPUs (AMD EPYC).", "HSE06 single point with band energies, 4 runs (28 atoms, bands at 3 k-points): from 20 s (18 k-points) to 33 s (4 k-points) on 16 vCPUs (AMD EPYC), summing to 1.7 min.", "icet and the learned potential PET-MAD, search for a special quasirandom structure, and its relaxation to start DFT from (112 atoms): 3.2 min on 4 vCPUs (AMD EPYC).", "r²SCAN+SOC single point with band energies, 2 runs (28 atoms, 4 k-points, bands at 3 k-points): 12 to 13 s each on 16 vCPUs (AMD EPYC).", "HSE06 single point with unfolded bands (112 atoms, 1 k-point, bands at 3 k-points): 20 min on 16 vCPUs (AMD EPYC).", "Together these used 7.2 vCPU-hours.", "Its runs, timed or not, include those on its pure end members."]}}